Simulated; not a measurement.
{"formula": "La6IrAu2", "space_group": "P2_1/c", "property": "Mössbauer parameters", "of": {"nucleus": "193Ir"}, "method": {"name": "r²SCAN", "program": "dft", "known_error": "These runs use the DFT code's usual PAW data, as the ground state did."}, "notes": ["The hyperfine field rests on the calculated magnetic order, leaves out its orbital and dipolar parts, which can be as large, and isn't given as a value. It has hardly been tested at this nucleus, and may be several times off.", "Spin–orbit coupling is left out, which can move the gradients at and beside Ir and Au. In our tests it moved some heavy elements' by next to nothing, and Bi's in Bi₂Se₃ by over half.", "The gradients are those of the magnetic state, whose order, uneven filling of the orbitals or slight distortion can give a site a gradient or an asymmetry that the structure's symmetry forbids.", "Where the asymmetry is near 1, the signs and Vzz's axis say little."], "caution": "The crystal's structure or ground state is in some doubt; see the notes after the results.", "structure": {"cell": {"a": 7.16, "b": 7.623, "c": 12.49, "beta": 120.28}, "sites": [["La", "4e", 0.1063, 0.0383, 0.2538], ["La", "4e", 0.2468, 0.6834, 0.0712], ["La", "4e", 0.3738, 0.1933, 0.0634], ["Ir", "2a", 0, 0, 0], ["Au", "4e", 0.325, 0.1032, 0.7734]], "relaxed_in": "r²SCAN", "starting_structure": "a calculated one from the Alexandria database"}, "values": {"sites": {"Ir": {"isomer_shift_mm_per_s": 3.97, "quadrupole_splitting_mm_per_s": -2.3, "Vzz_1e21_V_per_m2": -13.2, "asymmetry": 0.92, "Vzz_axis": "towards a neighbouring La", "contact_hyperfine_field_T": null}}}, "ground_state": {"method": "r²SCAN", "program": "dft", "energy_above_hull_meV_per_atom": 41, "magnetic_order": "ferromagnetic", "kind_of_order_is_decided_in_this_method": false}, "notes_on_the_results": {"notes": ["The parameters are for atoms at rest. Velocities are for the γ ray of 73 keV. The splitting has the sign of eQVzz, for the ground level's tabulated quadrupole moment Q of +751 mb (Stone, IAEA, INDC(NDS)-0833, 2021).", "At Ir the calculation gives a contact hyperfine field of +3.6 T, counted as positive along the crystal's net spin moment.", "The isomer shift is against Ir metal, from the density at the nucleus by a straight line that is fitted to the measured shifts of 7 sites. So few sites make the known error itself unsure, and five of them are complex ions, which we calculated in salts of our own choice.", "The remaining notes are on the crystal's structure and ground state.", "The magnetic order is undecided, since a rougher run with opposed spins, which are slight within the atomic spheres, ended near or below parallel spins and wasn't followed up. DFT often gives a metal weak moments that the real one lacks, so this one's may not be real."]}, "run_times": {"this_property": ["r²SCAN single point with electric field gradients (18 atoms, 336 k-points, spin-polarised): 20 min on 16 vCPUs (Intel Xeon).", "r²SCAN single point with electric field gradients on a coarser k-mesh as a check (18 atoms, 168 k-points, spin-polarised): 4.3 min on 16 vCPUs (Intel Xeon).", "Together these used 6.4 vCPU-hours."]}}